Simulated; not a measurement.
{"title": "A matched pair for the selective deposition of Ru: Ru(EtCp)₂, with no inhibitor, on Ru(0001) and on chlorinated Si₃N₄", "precursor": "Ru(EtCp)₂ [bis(ethylcyclopentadienyl)ruthenium]", "co-reactant": "H₂ [hydrogen]", "series": ["Selective deposition: each precursor, with no inhibitor, on two surfaces. The first is bare Ru(0001), and the second is β-Si₃N₄(0001) with 6.0 Cl and 6.0 NH per nm²", "Selective deposition: Ru(EtCp)₂ [bis(ethylcyclopentadienyl)ruthenium], with no inhibitor, on two surfaces. The first is bare Ru(0001), and the second is each member in turn"], "method": "Plane-wave PAW DFT, on periodic slabs. Learned potentials quenched any glass and proposed the poses and paths, and r²SCAN+rVV10 refined the lowest, so it gives the structures, bond lengths and charges. The other functionals' energies are single points on those structures, with hybrids only where the slab has a gap. A lower pose or path may exist, and only a few sorts of first reaction were searched.", "known_errors": "Such calculations failed our test of whether they predict a measured selectivity. A kinetic rule, which we fixed beforehand, turned their energies into a call of growth on one surface, on the other, or with no selectivity. It was right for 22 of 50 published cases (44%), where always saying “no selectivity” is right for 25. Of the 25 selective cases it got 6 and had 3 backwards, and it called 9 of the other 25 selective. Where all the functionals agreed it was right for 19 of 38. On 24 further cases it got 11, as does that same guess. This tests the slabs, the energies and that rule together, and says nothing of any one energy's accuracy. The simpler comparisons of rates that are given here weren't tested themselves, and neither they nor the methods' agreement should be read as a forecast of whether or where a film grows. Each surface is one small, ideal patch, which is taken to stay as it is. A rate is that of the most reactive site that was found, however scarce, so a face with few such sites can seem as reactive as one with many. Steps, grain boundaries, dirt, later reactions, the precursor's decomposition in the gas and the growth of nuclei are left out, so a ratio of first steps' rates isn't a film's selectivity. This method's transition states missed our check against measurements: r²SCAN+rVV10 put 18 of 19, mostly of small molecules on silicon and metals, lower against the gas than experiments do, and was off by 0.38 eV on average (76% of their mean size, or 3.7 decades in a rate at 250 °C), and rev-vdW-DF2 by 0.30 eV (59%). A second check judged r²SCAN+rVV10's mean errors by pass marks that we fixed beforehand. Its measurements are mostly of small molecules, and its desorptions mostly of weakly bound ones, near 200 K. The 55 free-energy barriers to desorption from metals were 22% off, mostly too high, which passes, but is no better than guessing one value for all (rev-vdW-DF2 was 30% off, mostly too low, and misses). Without Au and Ag r²SCAN+rVV10's error is 32%, which would miss. The 31 on bare oxides and graphite were 18% off, which passes (rev-vdW-DF2 was 29% off, and misses). The 20 prefactors of desorption were 1.5 decades off, mostly too high, which only just passes, but is no better than guessing one value for all. The 16 free-energy barriers to a first reaction on metals were 26% off, mostly too low, which misses (rev-vdW-DF2 was 26% off, mostly too low, and misses). The 14 free-energy barriers to a layer's decomposition on metals were 51% off, mostly too high, which misses, and is no better than guessing one value for all (rev-vdW-DF2 was 50% off, and misses). The worst was four times too high, in a perfect layer that left its fragments no free site, and 3 more layers gave no value. The 10 chances that a precursor reacts at a collision were 4.2 decades off, too high in 8, which misses, and is no better than guessing one value for all (rev-vdW-DF2 was 4.0 decades off, too high in 8, and misses). About half of those references are our estimates from the dose that saturates a face, whereas the calculation is for its best site. The 12 chances that H₂ or CH₄ reacts at a collision with a metal were 1.6 decades off, too high in 12, which passes (rev-vdW-DF2 was 1.0 decades off, too high in 10, and passes). The 43 full layers' densities were 27% off, which misses. On metals the outcome was right for 42 of 43 molecules that react on heating, and 18 of 27 that leave whole, which misses. Another 5 of its slowest cases hadn't ended. No rate was checked for a precursor of Mo, Ru or Hf, on a native oxide, or for any precursor on a layer.", "definitions": "Energies are electronic ones, in eV, with no zero-point term. A binding energy, a top and a reaction energy count from the surface and the molecule apart, and are negative where they lie lower. A reaction's top is its highest saddle, or what stands in for one, and its products may lie higher still. Its barrier is that top above the whole molecule's bound state, as it's given. No barrier was searched between that state and the gas or a path's start, so the desorption barrier is taken as the binding's size. A reaction's values are those of the site where its path was followed, and its product may lie lower at another. A table of the fastest reaction's rates takes each method's own fastest at each temperature. A star marks what is bound to the surface, and ·H a molecule or ligand that has taken up a hydrogen.", "rates": {"about": "Rates are by transition-state theory, from each named method's energies on r²SCAN+rVV10's structures, with a value for each temperature. The spread is the range of the methods' logarithms. rev-vdW-DF2 and optB88-vdW are close kin, so their agreement shows little. Gases are ideal, with their translation, rigid rotation, symmetry number and spin. Calculated vibrations are r²SCAN+rVV10's harmonic ones, of the whole molecule and of the surface's light atoms that it engages. A small imaginary one counts as real, and any under 50 cm⁻¹ is raised to that. Estimated vibrations come from a rule of ours, which turns a gas's rigid motions into soft vibrations and is fitted to calculated ones, so their prefactors are only typical ones. On 919 calculated states, most of them outside that fit, it misses the free energy's thermal part by 12% on average (about 13-fold in a rate at 280 °C), and by far more with bulky ligands, so it's shifted to match a like calculated state where there is one. Every site is taken to cover 0.2 nm², to match the calculated one, to ignore its neighbours and to trap each molecule that strikes it while it's empty. Desorption follows from that by detailed balance. “At once” marks a constant over kT/h, about 10¹³ s⁻¹, where this theory fails and no spread is given. A reaction's rate is how fast an unreacted site is converted for good, if that were its only reaction. A product can fall back until its by-product leaves, or until a further step uses it up, which is assumed to take a second. Only the time that a site spends unreacted is counted, so a rate can exceed that step's. An H atom that splits off an arriving molecule on a metal is assumed not to return. The rate includes the wait for a molecule, so it can't exceed the collisions, and methods that all reach that limit may still differ on the barrier. Tunnelling, other conformers and a weakly bound molecule's free gliding are left out, so the spread isn't the whole error. These are single steps on an ideal face, and not rates of growth.", "celsius": [150, 250, 350], "pressures_Pa": {"precursor": 10, "co-reactant": 100}}, "surfaces": {"Ru(0001)": {"is": "bare Ru(0001)", "work_function_eV": {"r²SCAN+rVV10": 5.15}}, "chlorinated Si₃N₄": {"is": "β-Si₃N₄(0001) with 6.0 Cl and 6.0 NH per nm²", "note": "The crystal's own narrow channels run straight through the slab, to its held back. Its lowest empty level lies at its back.", "slab's_band_edges_from_the_vacuum_eV": {"r²SCAN+rVV10": {"highest_filled": -6.46, "lowest_empty": -1.82}, "HSE06-D3(BJ)": {"highest_filled": -7.08, "lowest_empty": -2.04}}}}, "precursor_on_the_clean_surfaces": {"Ru(0001)": {"cell": "1.01 nm², 64 atoms before the gas, 3×3 k-points and 510 eV", "doubts": ["Some of these results are doubtful; see the notes after them."], "whole_molecule": {"held_by": "3 bonds between its Ru and the face's Ru and 5 bonds between its C and the face's Ru", "shortest_distances_Å": {"its Ru to the face's Ru": 2.56, "its C to the face's Ru": 2.14}, "its_most_stretched_bond": "Ru–C, by 114%", "bader_charge_of_the_bound_molecule_e": -0.38, "binding_energy_eV": {"r²SCAN+rVV10": -3.15, "rev-vdW-DF2": -2.7, "optB88-vdW": -2.62, "spread": "0.53 eV (17%)"}, "vibrations": "calculated", "desorption": {"log10_prefactor_per_second_at_250_C": 18.1, "log10_rate_constant_per_second": {"r²SCAN+rVV10": [-20.3, -13.0, -8.0], "rev-vdW-DF2": [-15.0, -8.6, -4.3], "optB88-vdW": [-14.0, -7.9, -3.7], "spread": [6.3, 5.1, 4.3]}}}, "fastest_reaction_by_r²SCAN+rVV10_at_250_C": {"equation": "Ru(EtCp)₂ → C₁₄H₁₇Ru* + H*, by C–H scission", "doubts": ["Its top is the highest structure on the lowest way through all that DFT's search calculated, and may be no true saddle.", "Some of these results are doubtful; see the notes after them."], "sort": "scission of one of its C–H bonds", "lengths_at_its_top_Å": {"C–H, parting": 1.44}, "bader_charge_of_the_gas's_atoms_at_its_end_e": -0.59, "barrier_eV": {"r²SCAN+rVV10": 0.21, "rev-vdW-DF2": 0.18, "optB88-vdW": 0.22, "spread": "0.04 eV (19%)"}, "reaction_energy_eV": {"r²SCAN+rVV10": -3.94, "rev-vdW-DF2": -3.44, "optB88-vdW": -3.31, "spread": "0.63 eV (16%)"}, "vibrations": "calculated", "log10_prefactor_per_second_at_250_C": 13.0, "notes_on_the_results": {"doubts": ["An approximate top stands in for its transition state, so its rate is rough.", "On its path the molecule comes near its periodic image, so the values include that contact."]}}, "log10_rate_of_the_fastest_reaction_per_site_per_second": {"r²SCAN+rVV10": [4.2, 4.1, 4.1], "rev-vdW-DF2": [4.2, 4.1, 4.1], "optB88-vdW": [4.2, 4.1, 4.1], "spread": [0.0, 0.0, 0.0]}, "other_reactions": [{"equation": "Ru(EtCp)₂ → Ru(EtCp)* + EtCp*", "no_result": "DFT followed it, but its top, its product or its rate was unsound, so its values are left out. As calculated it wasn't clearly faster than those that are given, though it might be."}], "notes_on_the_results": {"doubts": ["The bound molecule comes within 2.3 Å of its periodic image, so its energy includes that contact.", "The bound molecule has a bond far longer than in the gas (Ru–C, by 114%), so it's only loosely called whole. Its binding, and the barriers that count from it, are those of a molecule that has already opened or partly come apart."]}}, "chlorinated Si₃N₄": {"cell": "1.50 nm², 141 atoms before the gas, 1×1 k-points and 510 eV", "whole_molecule": {"held_by": "no bond or hydrogen bond, going by distances", "shortest_distances_Å": {"its H to the face's Cl": 2.8}, "bader_charge_of_the_bound_molecule_e": 0.0, "binding_energy_eV": {"r²SCAN+rVV10": -0.57, "rev-vdW-DF2": -0.53, "optB88-vdW": -0.78, "HSE06-D3(BJ)": -0.68, "ωB97M-V": -0.67, "spread": "0.25 eV (44%)"}, "vibrations": "calculated", "desorption": {"log10_prefactor_per_second_at_250_C": 17.1, "log10_rate_constant_per_second": {"r²SCAN+rVV10": [11.7, 12.7, "at once"], "rev-vdW-DF2": [12.1, "at once", "at once"], "optB88-vdW": [9.2, 10.7, 11.7], "HSE06-D3(BJ)": [10.3, 11.6, 12.5], "ωB97M-V": [10.5, 11.7, 12.6], "spread": [2.9, null, null]}}}, "reactions": [{"equation": "N–H* + Ru(EtCp)₂ → N–Ru(EtCp)* + EtCpH", "notes_on_the_results": {"doubts": ["No path was found."]}}]}}, "co_reactant_on_the_clean_surface": {"Ru(0001)": {"cell": "1.01 nm², 64 atoms before the gas, 3×3 k-points and 510 eV", "doubts": ["Some of these results are doubtful; see the notes after them."], "whole_molecule": {"held_by": "2 bonds between its H and the face's Ru", "shortest_distances_Å": {"its H to the face's Ru": 1.7}, "its_most_stretched_bond": "H–H, by 28%", "bader_charge_of_the_bound_molecule_e": -0.07, "binding_energy_eV": {"r²SCAN+rVV10": -0.68, "rev-vdW-DF2": -0.51, "optB88-vdW": -0.43, "spread": "0.25 eV (37%)"}, "vibrations": "calculated", "desorption": {"log10_prefactor_per_second_at_250_C": 14.7, "log10_rate_constant_per_second": {"r²SCAN+rVV10": [7.1, 8.5, 9.5], "rev-vdW-DF2": [9.1, 10.2, 10.9], "optB88-vdW": [10.1, 11.0, 11.6], "spread": [3.0, 2.5, 2.1]}}}, "fastest_reaction_by_r²SCAN+rVV10_at_250_C": {"equation": "H₂ → H* + H*", "doubts": ["Some of these results are doubtful; see the notes after them."], "sort": "scission of its H–H bond", "lengths_at_its_top_Å": {"H–H, parting": 1.17}, "bader_charge_of_the_gas's_atoms_at_its_end_e": -0.56, "barrier_eV": {"r²SCAN+rVV10": 0.02, "rev-vdW-DF2": 0.03, "optB88-vdW": 0.04, "spread": "0.02 eV"}, "top_eV": {"r²SCAN+rVV10": -0.66, "rev-vdW-DF2": -0.48, "optB88-vdW": -0.38, "spread": "0.28 eV (42%)"}, "reaction_energy_eV": {"r²SCAN+rVV10": -1.38, "rev-vdW-DF2": -1.17, "optB88-vdW": -1.04, "spread": "0.34 eV (25%)"}, "vibrations": "calculated", "notes_on_the_results": {"doubts": ["By r²SCAN+rVV10 at 250 °C its H could return within a second, so its rate holds only if that H is carried off."]}}, "log10_rate_of_the_fastest_reaction_per_site_per_second": {"r²SCAN+rVV10": [6.3, 6.2, 6.2], "rev-vdW-DF2": [6.3, 6.2, 6.2], "optB88-vdW": [6.3, 6.2, 6.2], "spread": [0.0, 0.0, 0.0]}, "notes_on_the_results": {"doubts": ["The bound molecule has a bond far longer than in the gas (H–H, by 28%), so it's only loosely called whole."]}}}, "comparison": {"about": "These are calculated steps on ideal slabs, and no forecast of whether or where a film grows, even where the methods agree. A rule that we built on such steps called 22 of 50 published cases of selective deposition rightly (44%), where always saying “no selectivity” gets 25. What follows comes from the same states as the rates above. The precursor's uptake is how often an empty site gains it for at least a second. Where the bound molecule stays that long, every collision is assumed to count, less any that a calculated saddle before that state turns back. Otherwise it's the collisions times the chance of its likeliest reaction that leaves its central atom there. It has a range where a product can fall back or carry that atom off, or where the whole molecule, if it ignored its neighbours, would fill most sites but leaves within a second, as the further step that uses that state up takes a second or no time. Where r²SCAN+rVV10 has a by-product leave within that second, its calculated exit is the further step, and gives no range.", "at_250_C": "By r²SCAN+rVV10, on Ru(0001) the precursor binds by 3.2 eV and stays, and is assumed to be taken up at every collision, which is an upper limit, as any barrier on its way in is left out. On Ru(0001) its bound state already has a bond far longer than in the gas, and so is partly reacted. On chlorinated Si₃N₄ the precursor's uptake isn't known here. On chlorinated Si₃N₄ a reaction whose path wasn't found could be faster."}}